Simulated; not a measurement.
{"material": "amorphous SiO₂/largely crystalline HfO₂ with an oxide layer of 50% La and 50% W, at 10.9×10¹⁴ cations/cm²", "family": "thinner and thicker dipole layers between amorphous silica and largely crystalline hafnia", "design": {"dopant": "W", "codopant": "La", "share": 50, "cations": 12}, "added_cations_1e14_per_cm2": {"La": 5.44, "W": 5.44}, "method": "Learned potentials made this structure. NEP89 quenched the two films, and PET-MAD relaxed them, and then, with every mass set to 25 u, melted the middle of the stack at 5000 K, held it at 3200 K for 4.5 ps, cooled it to 1400 K in 9 ps and then to 100 K, and relaxed it. r²SCAN at 500 eV (PAW, Γ point, dipole correction) then relaxed it for up to 12 steps, towards 0.12 eV/Å. Atoms tagged 0 stayed where the potentials put them, and those tagged 2 moved as one body. The undoped stacks' and crystalline oxides' values were calculated beforehand in the DFT code, with the same PAW files. A threshold shift is the vacuum step of a blank, which is the same stack with a layer of HfO₂, less this stack's. The blank's layer has as many cations as this one. What HSE06 adds to the blank is taken from a blank with eight. No cell was tested for whether bonds still join the silica to the hafnia.", "check_against_measurements": "At this dose the method failed its check. With La, Al and Y, mean shifts from the blank were 0.37 V off, where predicting no shift gives 0.29, though the three came out in the measured order. From the stack with no layer, which wasn't the check's zero, they were 0.20 V off. The measured values were interpolated or scaled from other doses, and the other elements and quantities are unchecked at this one. Measured with La alone, in other stacks: −55 mV for each 10¹⁴/cm² (Suarez-Segovia et al., IEEE Electron Device Letters), and −0.35 V from a cap of unknown dose (Sato et al., VLSI Symposium 2008). No measured shift was compared for W.", "limits": "There is no silicon channel, gate metal or fixed charge, and the layer was put at the interface by hand. The potentials have no explicit long-range electrostatics. PET-MAD's energies favour large dipoles more than r²SCAN's do, so it probably exaggerates differences between layers. The slab's free faces can set its gap. The melt's height is fixed by an assumed volume for each oxide, which the added thickness mostly repeats.", "note": "This is one small glass. Its step scatters from glass to glass by 0.6 to 1.2 V, depending on the layer, so only the mean of many is a prediction. A state's shares are as the DFT code divides it among the atoms, and another division would give other shares.", "zero_of_the_shifts": "The blank only adds HfO₂ to HfO₂, which should shift nothing, yet its vacuum step lies 0.41 ± 0.05 V from that of the stack with no layer, for an unknown cause. So the zero of these shifts is unsure by about that much, and those from the blank were mostly more negative than the measured ones.", "threshold_shift_of_all_cells_V": {"mean": -0.725, "standard_error": 0.071, "cells": 125, "mean_from_the_stack_with_no_layer": -0.318}, "r2SCAN": {"vacuum_step_hafnia_less_silica_eV": -1.049, "slab_gap_eV": 3.238, "highest_filled_state_shares": {"Si": 0.0, "O": 0.95, "Hf": 0.04, "W": 0.0, "La": 0.0}, "lowest_empty_state_shares": {"Si": 0.0, "O": 0.38, "Hf": 0.03, "W": 0.53, "La": 0.05}, "threshold_shift_V": -0.864, "largest_force_left_eV_per_angstrom": 0.052, "dopants": {"La": {"effective_coordination_number": 6.12, "oxygen_bond_angstrom": 2.45, "share_of_its_oxygens_on_Si": 0.08, "share_of_its_oxygens_on_Hf": 0.61}, "W": {"effective_coordination_number": 4.49, "oxygen_bond_angstrom": 1.844, "share_of_its_oxygens_on_Si": 0.07, "share_of_its_oxygens_on_Hf": 0.43}}, "Si_O_Si_bridges": 46, "oxygens_on_one_Si": 4, "O_O_bonds": 0}, "structure_from_the_learned_potentials": {"cell_angstrom": [10.5, 10.5, 32.0], "elements": "Si O Si O O O O O O Si O O O O Si Si O Si O Si O O O O Si O Si Si O O Si O O Si Si Si O O O Si O Si O O O Si Si Si Si O O O O O O O O O O O Si Si O O Si O O Si O O O O O O O Hf Hf O O Hf O O O Hf O O Hf O Hf O O Hf O Hf O O Hf Hf O O Hf O O Hf O O O O Hf Hf Hf O O O O O Hf O Hf O O O O O O O O Hf Hf O O O Hf Hf Hf O O O O O O Hf Hf O O O O O O O O O O O W W O O O O La La W O O O O O O O W La W O O O O La W La O La O", "tags": "000101000011010100011110011110011111011001010010000110010001110111100011112121111121212121212111112212112121222211122122222112111221221212221222111111111111111111111111111111111111111", "positions_angstrom": [[9.522, 5.212, 6.416], [1.116, 10.161, 7.626], [8.882, 2.516, 6.409], [1.032, 7.741, 9.851], [2.77, 6.05, 5.583], [8.548, 3.286, 12.359], [8.828, 3.955, 5.632], [6.67, 3.954, 8.982], [2.35, 8.626, 5.701], [1.227, 9.735, 6.037], [9.356, 7.842, 12.209], [10.144, 4.805, 16.634], [7.623, 1.512, 6.142], [3.731, 7.865, 10.223], [9.323, 7.994, 6.356], [3.452, 4.382, 9.139], [2.025, 3.406, 5.321], [4.542, 7.228, 8.866], [2.175, 1.933, 7.372], [3.253, 0.205, 10.881], [8.923, 1.597, 10.325], [0.896, 1.799, 9.583], [2.203, 4.082, 10.191], [5.944, 7.46, 8.048], [6.15, 8.318, 6.668], [2.251, 9.572, 11.474], [0.161, 6.855, 12.831], [10.034, 8.132, 9.394], [2.986, 0.261, 9.277], [8.635, 5.38, 7.784], [1.447, 2.0, 5.914], [7.264, 10.243, 10.643], [6.172, 2.447, 11.074], [6.204, 9.595, 11.655], [8.988, 4.682, 11.634], [1.653, 2.645, 10.773], [1.71, 0.561, 5.194], [4.281, 3.028, 9.368], [1.632, 7.22, 12.225], [3.375, 7.465, 6.152], [9.518, 6.581, 5.573], [9.472, 1.989, 11.82], [7.717, 8.217, 6.248], [4.434, 5.659, 9.371], [3.365, 7.484, 7.777], [2.111, 4.739, 6.297], [8.036, 7.29, 11.34], [8.258, 4.146, 8.759], [6.875, 0.624, 7.308], [3.033, 4.495, 7.593], [9.944, 7.774, 7.862], [6.931, 1.896, 14.251], [0.419, 2.759, 11.806], [5.924, 9.937, 6.76], [8.842, 2.826, 8.007], [9.796, 9.665, 9.87], [4.935, 7.755, 5.696], [0.576, 4.932, 6.796], [10.242, 9.147, 5.667], [8.708, 7.302, 9.889], [8.523, 0.15, 9.727], [5.825, 2.661, 9.481], [5.98, 1.523, 8.3], [6.582, 7.995, 11.44], [2.225, 8.046, 10.921], [9.151, 4.382, 10.078], [4.771, 10.251, 11.287], [1.67, 0.915, 8.524], [10.326, 1.927, 6.037], [8.086, 10.448, 8.153], [10.284, 5.345, 12.331], [7.603, 3.832, 16.149], [5.059, 1.05, 23.12], [10.488, 1.125, 21.055], [1.431, 4.626, 26.802], [1.634, 10.286, 21.589], [8.436, 6.071, 25.272], [1.35, 3.632, 22.914], [1.332, 8.793, 22.958], [10.19, 7.642, 22.618], [9.589, 1.605, 16.422], [4.977, 3.612, 22.658], [6.679, 2.235, 24.796], [10.16, 2.386, 22.679], [1.425, 2.182, 26.739], [5.029, 0.707, 19.395], [3.18, 3.478, 26.378], [3.527, 9.244, 21.97], [6.681, 3.485, 26.382], [1.37, 6.234, 23.12], [4.934, 9.876, 26.798], [3.14, 2.638, 22.665], [10.178, 7.478, 24.781], [3.023, 7.499, 22.701], [8.431, 1.127, 23.047], [3.126, 1.227, 21.273], [7.548, 1.915, 16.217], [4.868, 0.064, 21.37], [6.684, 10.205, 24.985], [8.437, 9.883, 26.796], [6.739, 2.526, 22.671], [3.184, 4.949, 24.986], [2.81, 6.48, 20.992], [6.82, 7.567, 22.639], [10.181, 10.204, 24.975], [9.629, 9.242, 16.518], [3.179, 2.228, 24.79], [7.507, 7.887, 15.005], [4.934, 0.819, 25.276], [10.184, 8.732, 26.364], [1.432, 0.816, 25.264], [10.173, 2.232, 24.785], [7.496, 10.263, 15.808], [0.744, 0.112, 14.756], [8.471, 6.273, 23.124], [8.432, 2.19, 26.748], [4.934, 6.067, 25.275], [8.412, 3.665, 22.867], [3.186, 8.73, 26.368], [6.694, 7.483, 24.79], [3.188, 7.476, 24.786], [3.186, 10.201, 24.978], [4.928, 4.628, 26.806], [2.933, 3.838, 20.977], [8.541, 8.758, 22.617], [1.434, 7.435, 26.734], [1.41, 1.092, 23.184], [1.338, 5.005, 21.34], [8.463, 5.016, 21.309], [8.444, 7.439, 26.747], [6.683, 4.955, 24.993], [6.229, 9.095, 21.484], [8.432, 0.823, 25.27], [1.433, 6.062, 25.268], [0.854, 9.054, 18.848], [4.927, 2.185, 26.752], [5.112, 3.543, 18.956], [4.939, 7.436, 26.745], [8.433, 4.633, 26.803], [10.183, 4.949, 24.982], [4.915, 6.66, 23.018], [6.689, 8.733, 26.374], [10.18, 3.479, 26.374], [1.435, 9.876, 26.789], [7.88, 9.217, 18.684], [0.088, 8.957, 20.766], [10.35, 7.062, 14.365], [5.953, 8.626, 16.845], [6.521, 9.79, 13.239], [2.443, 9.82, 19.637], [9.341, 0.761, 12.768], [0.465, 7.239, 18.162], [10.367, 0.217, 18.476], [6.622, 1.285, 20.998], [6.088, 2.905, 12.995], [5.774, 9.028, 14.907], [6.389, 4.532, 13.561], [4.572, 10.301, 15.298], [8.46, 6.898, 17.234], [7.803, 5.774, 11.851], [4.862, 5.113, 20.769], [8.256, 5.595, 15.056], [7.907, 8.659, 17.012], [1.759, 9.528, 17.031], [6.92, 6.345, 21.065], [0.913, 4.768, 19.053], [10.143, 3.678, 21.026], [4.446, 2.685, 13.352], [1.786, 1.624, 17.029], [7.983, 2.049, 18.674], [10.094, 5.664, 18.153], [8.459, 10.204, 20.87], [6.22, 2.2, 19.224], [8.746, 4.97, 19.143], [10.134, 6.283, 21.109], [2.804, 1.676, 11.41], [6.932, 3.615, 20.728], [10.357, 2.486, 18.968], [0.552, 0.42, 16.466], [9.203, 9.486, 14.069], [4.832, 7.754, 14.298], [3.805, 0.225, 17.441], [5.895, 1.685, 17.371]]}, "structure_after_r2SCAN": {"cell_angstrom": [10.5, 10.5, 32.0], "elements": "Si O Si O O O O O O Si O O O O Si Si O Si O Si O O O O Si O Si Si O O Si O O Si Si Si O O O Si O Si O O O Si Si Si Si O O O O O O O O O O O Si Si O O Si O O Si O O O O O O O Hf Hf O O Hf O O O Hf O O Hf O Hf O O Hf O Hf O O Hf Hf O O Hf O O Hf O O O O Hf Hf Hf O O O O O Hf O Hf O O O O O O O O Hf Hf O O O Hf Hf Hf O O O O O O Hf Hf O O O O O O O O O O O W W O O O O La La W O O O O O O O W La W O O O O La W La O La O", "tags": "000101000011010100011110011110011111011001010010000110010001110111100011112121111121212121212111112212112121222211122122222112111221221212221222111111111111111111111111111111111111111", "positions_angstrom": [[9.522, 5.212, 6.416], [1.116, 10.161, 7.626], [8.882, 2.516, 6.409], [1.035, 7.77, 9.84], [2.77, 6.05, 5.583], [8.535, 3.294, 12.35], [8.828, 3.955, 5.632], [6.67, 3.954, 8.982], [2.35, 8.626, 5.701], [1.227, 9.735, 6.037], [9.391, 7.844, 12.229], [10.282, 4.943, 16.733], [7.623, 1.512, 6.142], [3.747, 7.88, 10.213], [9.323, 7.994, 6.356], [3.451, 4.38, 9.139], [2.025, 3.406, 5.321], [4.542, 7.228, 8.866], [2.175, 1.933, 7.372], [3.259, 0.213, 10.893], [8.908, 1.612, 10.319], [0.895, 1.8, 9.581], [2.202, 4.08, 10.19], [5.944, 7.46, 8.048], [6.15, 8.318, 6.668], [2.262, 9.568, 11.48], [0.199, 6.859, 12.83], [10.035, 8.161, 9.392], [2.983, 0.265, 9.287], [8.635, 5.38, 7.784], [1.447, 2.0, 5.914], [7.261, 10.246, 10.657], [6.164, 2.456, 11.083], [6.213, 9.63, 11.711], [8.98, 4.693, 11.638], [1.646, 2.647, 10.774], [1.71, 0.561, 5.194], [4.284, 3.03, 9.355], [1.661, 7.184, 12.185], [3.375, 7.465, 6.152], [9.518, 6.581, 5.573], [9.46, 1.996, 11.817], [7.717, 8.217, 6.248], [4.429, 5.662, 9.37], [3.365, 7.484, 7.777], [2.111, 4.739, 6.297], [8.055, 7.321, 11.372], [8.258, 4.146, 8.759], [6.875, 0.624, 7.308], [3.033, 4.495, 7.593], [9.944, 7.774, 7.862], [6.971, 1.966, 14.3], [0.409, 2.767, 11.8], [5.924, 9.937, 6.76], [8.842, 2.826, 8.007], [9.809, 9.697, 9.863], [4.935, 7.755, 5.696], [0.576, 4.932, 6.796], [10.242, 9.147, 5.667], [8.697, 7.362, 9.905], [8.514, 0.158, 9.734], [5.827, 2.661, 9.49], [5.98, 1.523, 8.3], [6.613, 8.033, 11.53], [2.239, 8.049, 10.905], [9.155, 4.396, 10.08], [4.775, 10.259, 11.3], [1.67, 0.915, 8.524], [10.326, 1.927, 6.037], [8.086, 10.448, 8.153], [10.262, 5.349, 12.377], [7.679, 3.929, 16.182], [5.182, 1.202, 23.264], [10.607, 1.286, 21.192], [1.558, 4.794, 26.938], [1.763, 10.449, 21.726], [8.564, 6.239, 25.408], [1.46, 3.798, 23.061], [1.47, 8.963, 23.107], [10.331, 7.804, 22.751], [9.582, 1.716, 16.551], [5.108, 3.774, 22.788], [6.807, 2.404, 24.932], [10.277, 2.55, 22.809], [1.552, 2.351, 26.876], [5.196, 0.823, 19.52], [3.307, 3.646, 26.515], [3.642, 9.384, 22.048], [6.808, 3.653, 26.519], [1.504, 6.399, 23.255], [5.062, 10.045, 26.935], [3.261, 2.799, 22.805], [10.305, 7.646, 24.918], [3.156, 7.661, 22.834], [8.558, 1.293, 23.184], [3.264, 1.388, 21.414], [7.568, 2.009, 16.265], [4.996, 0.216, 21.508], [6.812, 10.373, 25.122], [8.564, 10.051, 26.933], [6.859, 2.694, 22.828], [3.312, 5.117, 25.123], [2.939, 6.634, 21.13], [6.954, 7.724, 22.773], [10.308, 10.372, 25.111], [9.748, 9.403, 16.568], [3.306, 2.396, 24.927], [7.633, 8.002, 15.001], [5.062, 0.988, 25.413], [10.312, 8.9, 26.501], [1.559, 0.985, 25.4], [10.3, 2.4, 24.921], [7.561, 10.345, 15.914], [0.786, 0.336, 14.853], [8.603, 6.436, 23.254], [8.56, 2.358, 26.884], [5.062, 6.236, 25.412], [8.525, 3.836, 22.987], [3.313, 8.899, 26.505], [6.822, 7.652, 24.926], [3.315, 7.645, 24.922], [3.314, 10.369, 25.114], [5.056, 4.797, 26.943], [3.045, 3.989, 21.13], [8.684, 8.912, 22.73], [1.561, 7.603, 26.871], [1.541, 1.256, 23.314], [1.461, 5.157, 21.482], [8.592, 5.184, 21.422], [8.571, 7.608, 26.883], [6.811, 5.124, 25.129], [6.368, 9.263, 21.639], [8.559, 0.992, 25.406], [1.561, 6.231, 25.404], [0.986, 9.223, 18.972], [5.054, 2.354, 26.889], [5.155, 3.648, 19.137], [5.067, 7.604, 26.881], [8.561, 4.802, 26.94], [10.31, 5.118, 25.119], [5.045, 6.828, 23.15], [6.817, 8.901, 26.511], [10.307, 3.648, 26.511], [1.562, 10.045, 26.926], [8.048, 9.304, 18.776], [0.249, 9.109, 20.895], [10.452, 7.129, 14.366], [6.147, 8.559, 16.921], [6.494, 9.871, 13.296], [2.555, 10.065, 19.723], [9.328, 0.758, 12.754], [0.616, 7.397, 18.282], [10.421, 0.333, 18.615], [6.734, 1.457, 21.155], [6.11, 2.926, 13.018], [5.873, 9.105, 15.016], [6.391, 4.557, 13.552], [4.728, 10.369, 15.571], [8.621, 7.013, 17.28], [7.806, 5.794, 11.827], [4.978, 5.281, 20.896], [8.381, 5.687, 15.142], [8.024, 8.758, 17.112], [1.854, 9.758, 17.14], [7.04, 6.502, 21.199], [1.051, 4.911, 19.163], [10.265, 3.84, 21.155], [4.472, 2.671, 13.389], [1.716, 1.851, 17.211], [8.095, 2.197, 18.842], [10.251, 5.812, 18.252], [8.591, 10.364, 20.992], [6.35, 2.367, 19.394], [8.888, 5.162, 19.251], [10.262, 6.44, 21.243], [2.795, 1.682, 11.416], [7.054, 3.772, 20.816], [10.459, 2.629, 19.074], [0.56, 0.563, 16.574], [9.341, 9.512, 14.127], [4.862, 7.862, 14.445], [3.807, 0.612, 17.616], [5.992, 1.892, 17.5]]}, "run_times": ["melt and quench of 2 cells with the learned potential PET-MAD, 64 runs (183 atoms): 2,870 to 6,989 s each on 4 vCPUs (AMD EPYC, Intel Xeon).", "r²SCAN relaxation, 127 runs (183 atoms): 169 to 1,057 s each on 16 vCPUs (AMD EPYC, Intel Xeon).", "HSE06 single point, 3 runs (183 atoms): 567 to 1,254 s each on 16 vCPUs (AMD EPYC, Intel Xeon)."]}